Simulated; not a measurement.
{"subject": "a clean grain boundary", "material": "ZrO2 (monoclinic)", "boundary": "(001) twin boundary", "method": "Plane-wave PAW DFT in our DFT code, at 0 K, without vibrations or spin–orbit coupling. The cell is a periodic bicrystal of 84 atoms, with two equivalent boundaries about 19 Å apart. r²SCAN relaxed its atoms (to 0.01 eV/Å, from a shaken start in place of the program's test for saddles) and its third vector, with the other two held at r²SCAN's bulk lattice. The boundary's energy is the bicrystal's excess over the perfect crystal, on the same k-points in the plane. The work of separation is the energy to part one boundary into two faces in the same repeat, so it has no plastic work and no larger reconstruction. The faces are as the cut leaves them, and may keep part of the boundary. r²SCAN relaxed the faces on a coarser mesh, and their energy is on the bicrystal's. The values in HSE06 and PBEsol are single points on r²SCAN's structures, scaled evenly to each method's own bulk volume. The bicrystal's mesh has 16 k-points (12 in HSE06), a Gaussian smearing of 0.01 eV is extrapolated to none, and the smooth cutoff's middle is 540 eV in r²SCAN, 510 eV in HSE06 and 510 eV in PBEsol. The search for lower electronic states was on for these energies.", "search": "Potentials only proposed the structures. 4,315 trials, many with annealing, varied the grains' slide and the boundary's number of atoms, in repeats of up to 2 coincidence cells, at the crystal's own composition. Most ran on the learned potential NEP89, and the learned potential PET-MAD ranked the best. The first two searches, which were independent, ended on the same energy. No other form came close on the potential, and r²SCAN relaxed this one. The cut is the weakest that the potential found among 24 flat and wavy ones.", "lab_check": "Too few measurements could be compared to pass or fail our energies of oxides' boundaries. The mean error of r²SCAN was 0.83 J/m² for 2 loosely measured polycrystals, MgO and Al₂O₃ (45% of their size). Two or three ordered boundaries stood for each.", "our_tests": "These are of samples from all our crystals. Of 62 boundaries searched again, about three times as long and from other seeds, 4 fell by 3 to 5% in energy and no other by over 1%. In 30, grains 1.7 times as thick changed the energy by 1.3% on average (at most 6.5%), and the excess volume by 0.03 Å (10% of its mean). Relaxing 13 again, with no symmetry and the program's own tolerances and test for saddles, left 12 within 0.5%, while one grain of the other transformed. On six, VASP's r²SCAN was within 3% of our DFT code's in the work of separation, and in the energy within 4%, or 0.003 J/m² for a twin of 0.02.", "doubts": ["Its work of separation is an upper bound, as a larger repeat or a further search may find a weaker cut.", "Some of these results are doubtful; see the notes after them."], "geometry": {"relation": "The upper grain is the lower one turned by 180° about the boundary's normal.", "disorientation_deg": 180, "lower_grain's_directions": {"x": "[100]", "y": "[010]"}, "r²SCAN_lattice_constants_A": [5.153, 5.225, 5.33], "r²SCAN_beta_deg": 99.4, "space_group": "P2₁/c", "in_series": ["twins by 180° about the boundary's normal"]}, "boundary_energy_J_m2": {"r²SCAN": 0.434, "HSE06": 0.443, "PBEsol": 0.442}, "work_of_separation_J_m2": {"r²SCAN": 2.76, "HSE06": 2.52, "PBEsol": 2.64}, "agreement": "The methods agree on the sign of the boundary's energy, and span 2% of r²SCAN's value. The methods agree on the sign of the work of separation, and span 9% of r²SCAN's value.", "r²SCAN_form": {"about": "A bond joins unlike atoms within 2.83 Å, so any between like atoms go uncounted. An atom is disturbed if its nearest shells, of twelve or more atoms, lie, as a root mean square, over a tenth of the shortest bond from their places in either grain. A hole's radius is the distance from its middle to the nearest nucleus. Counts are for one boundary.", "excess_volume_A3_per_A2": 0.12, "repeat_in_coincidence_cells": 1, "repeat's_area_A2": 26.9, "the_boundary's_plane_is": "no mirror or glide plane", "disturbed_atoms_per_nm2": 66.9, "net_bonds_missing_per_nm2": 0.0, "bonds_cut_in_separation_per_nm2": 22.3, "shortest_distances_A": {"bicrystal": {"O–O": 2.52, "O–Zr": 2.02, "Zr–Zr": 3.34}, "bulk": {"O–O": 2.55, "O–Zr": 2.05, "Zr–Zr": 3.35}}, "roomiest_hole's_radius_A": {"bicrystal": 2.15, "bulk": 2.04}}, "r²SCAN_sites": {"about": "The 12 most disturbed of the boundary's unlike sites, and then the bulk's. The bulk's charges and moments are each element's mean.", "columns": ["element", "height_over_the_boundary_A", "in_each_repeat", "bonds", "shortest_bond_A", "mean_bond_A", "voronoi_volume_A3", "bader_charge_e"], "rows": [["Zr", 0.0, 1, 6, 2.02, 2.09, 9.8, 2.66], ["O", 0.7, 2, 3, 2.02, 2.09, 13.0, -1.31], ["Zr", 0.0, 1, 8, 2.04, 2.25, 9.5, 2.7], ["O", 1.91, 2, 3, 2.04, 2.13, 13.6, -1.32], ["O", 1.5, 2, 4, 2.13, 2.23, 12.8, -1.36], ["O", 3.29, 2, 3, 2.04, 2.09, 13.3, -1.31], ["O", 1.15, 2, 4, 2.09, 2.22, 12.5, -1.37], ["O", 4.66, 2, 3, 2.05, 2.1, 13.7, -1.32], ["O", 5.9, 2, 3, 2.04, 2.09, 13.4, -1.31], ["Zr", 2.45, 2, 7, 2.04, 2.17, 9.6, 2.69], ["O", 7.35, 2, 3, 2.05, 2.09, 13.6, -1.32], ["Zr", 2.83, 2, 7, 2.04, 2.18, 9.5, 2.69], ["Zr", "bulk", null, 7, 2.05, 2.16, 9.4, 2.69], ["O", "bulk", null, 4, 2.15, 2.21, 12.5, -1.34], ["O", "bulk", null, 3, 2.05, 2.09, 13.5, -1.34]]}, "band_edges_eV": {"about": "The bicrystal's levels are of its sampled k-points alone, which can miss their extremes by tenths of an eV, and a level within about 0.05 eV of an edge can't be told from it. The grains' edges are the perfect crystal's, aligned by the potentials at the atoms in their middles, and where the grains differ, the edge nearer to midgap is taken, and their offset alone narrows the cell's gap. A level beyond its edge, or a gap wider than the crystal's, comes from that sampling or the thin grains, and means only that no level was found in the gap there.", "r²SCAN": {"gap": 4.4, "the_perfect_crystal's_gap": 4.15, "highest_filled_level_over_the_valence_edge": -0.08, "lowest_empty_level_over_the_conduction_edge": 0.16}, "HSE06": {"gap": 5.51, "the_perfect_crystal's_gap": 5.24, "highest_filled_level_over_the_valence_edge": -0.08, "lowest_empty_level_over_the_conduction_edge": 0.18}, "PBEsol": {"gap": 3.9, "the_perfect_crystal's_gap": 3.59, "highest_filled_level_over_the_valence_edge": -0.1, "lowest_empty_level_over_the_conduction_edge": 0.22}}, "r²SCAN_structure": {"about": "The relaxed bicrystal, in Cartesian Å. One boundary lies at z = 18.52, and the other at about 0.", "cell": [[5.153, 0.0, 0.0], [0.0, 5.225, 0.0], [0.0, -0.716, 37.047]], "atoms": ["Zr 0.09 0.18 0.00", "Zr 2.86 2.79 0.00", "O 1.50 4.11 0.70", "O 3.71 1.27 1.15", "O 4.01 3.86 1.50", "O 0.95 1.08 1.91", "Zr 2.50 5.03 2.45", "Zr 4.82 2.37 2.83", "O 1.25 3.64 3.29", "O 3.24 1.30 3.80", "O 3.65 3.96 4.13", "O 0.47 1.60 4.66", "Zr 2.11 2.85 5.09", "Zr 4.36 0.22 5.49", "O 0.85 4.24 5.90", "O 2.80 1.33 6.47", "O 3.23 3.89 6.76", "O 0.01 0.97 7.35", "Zr 1.67 5.00 7.74", "Zr 3.92 2.39 8.14", "O 0.43 3.58 8.53", "O 2.36 1.28 9.12", "O 2.80 3.95 9.40", "O 4.72 1.65 10.00", "Zr 1.23 2.84 10.38", "Zr 3.49 0.23 10.79", "O 5.14 4.25 11.18", "O 1.92 1.34 11.76", "O 2.36 3.90 12.06", "O 4.30 0.99 12.63", "Zr 0.79 -0.22 13.03", "Zr 3.05 2.38 13.43", "O 4.68 3.62 13.86", "O 1.50 1.27 14.40", "O 1.92 3.93 14.72", "O 3.90 1.59 15.23", "Zr 0.33 2.85 15.70", "Zr 2.65 0.20 16.07", "O 4.20 4.15 16.61", "O 1.15 1.37 17.02", "O 1.44 3.96 17.37", "O 3.65 1.11 17.82", "Zr 5.06 -0.18 18.52", "Zr 2.29 2.43 18.52", "O 3.65 3.75 19.23", "O 1.44 0.91 19.68", "O 1.15 3.50 20.03", "O 4.20 0.72 20.44", "Zr 2.65 4.67 20.98", "Zr 0.33 2.02 21.35", "O 3.90 3.28 21.81", "O 1.92 0.94 22.33", "O 1.50 3.60 22.65", "O 4.68 1.24 23.18", "Zr 3.05 2.49 23.62", "Zr 0.79 -0.14 24.01", "O 4.30 3.88 24.42", "O 2.36 0.97 24.99", "O 1.92 3.53 25.29", "O 5.14 0.61 25.87", "Zr 3.49 4.64 26.26", "Zr 1.23 2.03 26.67", "O 4.72 3.22 27.05", "O 2.80 0.92 27.64", "O 2.36 3.59 27.93", "O 0.43 1.29 28.52", "Zr 3.92 2.48 28.91", "Zr 1.67 -0.13 29.31", "O 0.01 3.90 29.70", "O 3.23 0.98 30.29", "O 2.80 3.54 30.58", "O 0.85 0.63 31.15", "Zr 4.36 -0.58 31.56", "Zr 2.11 2.02 31.95", "O 0.47 3.27 32.39", "O 3.65 0.91 32.92", "O 3.24 3.57 33.24", "O 1.25 1.23 33.76", "Zr 4.82 2.49 34.22", "Zr 2.50 -0.16 34.59", "O 0.95 3.79 35.13", "O 4.01 1.01 35.54", "O 3.71 3.60 35.89", "O 1.50 0.76 36.34"]}, "notes_on_the_results": {"doubts": ["The grains are distorted even in their middles (an atom's neighbours lie up to 0.18 Å from their places), so the two boundaries interact. "]}, "run_times": ["search for the boundary's low forms, on the learned potential NEP89 (in LAMMPS) and the learned potential PET-MAD, 4 runs: 820 to 1,128 s each on 16 vCPUs (AMD EPYC, Intel Xeon).", "r²SCAN relaxation of the bulk, in our DFT code (12 atoms): 24 s on 16 vCPUs (AMD EPYC).", "r²SCAN relaxation of one form of the boundary, with single points of it and of the perfect crystal, in our DFT code (84 atoms): 71 s on 16 vCPUs (AMD EPYC).", "r²SCAN single points of the bicrystal and the perfect crystal, in our DFT code (84 atoms): 130 s on 16 vCPUs (AMD EPYC).", "search for the weakest cut, on the learned potential PET-MAD (84 atoms): 95 s on 16 vCPUs (Intel Xeon).", "r²SCAN relaxation and single point of the cleaved cell, in our DFT code (84 atoms): 242 s on 16 vCPUs (AMD EPYC).", "HSE06 relaxation of the bulk, in our DFT code (12 atoms): 101 s on 16 vCPUs (AMD EPYC).", "HSE06 single points of the bicrystal and the perfect crystal, in our DFT code (84 atoms): 62 s on one H200.", "HSE06 single point of the cleaved cell, in our DFT code (84 atoms): 49 s on one H200.", "PBEsol relaxation of the bulk, in our DFT code (12 atoms): 20 s on 16 vCPUs (AMD EPYC).", "PBEsol single points of the bicrystal and the perfect crystal, in our DFT code (84 atoms): 53 s on 16 vCPUs (AMD EPYC).", "PBEsol single point of the cleaved cell, in our DFT code (84 atoms): 84 s on 16 vCPUs (AMD EPYC)."]}